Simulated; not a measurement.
{"material": "amorphous SiO₂/largely crystalline HfO₂ with an oxide layer of 75% Lu and 25% Ho", "family": "dipole layers between amorphous silica and largely crystalline hafnia", "design": {"dopant": "Ho", "codopant": "Lu", "share": 75}, "added_cations_1e14_per_cm2": {"Ho": 1.81, "Lu": 5.44}, "method": "Learned potentials made this structure. NEP89 quenched the two films, and PET-MAD relaxed them, and then, with every mass set to 25 u, melted the middle of the stack at 5000 K, held it at 3200 K for 4.5 ps, cooled it to 1400 K in 9 ps and then to 100 K, and relaxed it. r²SCAN in our DFT code at 500 eV (PAW, Γ point, dipole correction) then relaxed it for up to 12 steps, towards 0.12 eV/Å. Atoms tagged 0 stayed where the potentials put them, and those tagged 2 moved as one body. The undoped stacks' and crystalline oxides' values were calculated beforehand in our DFT code, with the same PAW files. A threshold shift is the vacuum step of a blank, which is the same stack with a layer of HfO₂, less this stack's. The learned potential is poor for open 4f shells, so it melted Y in place of Ho, and only the DFT relaxation tells the two apart. There Ho is trivalent, with its 4f electrons held in the core, so their levels are left out of the gap.", "check_against_measurements": "This method missed its check: for six elements, differences between mean shifts were 0.32 V off, where 0.25 was allowed and predicting no change gives 0.44. That supports a large change's direction, and not its size. The other quantities are unchecked. No measured shift was compared for Ho. No measured shift was compared for Lu.", "limits": "There is no silicon channel, gate metal or fixed charge, and the layer was put at the interface by hand. The potentials have no explicit long-range electrostatics. PET-MAD's energies favour large dipoles more than r²SCAN's do, so it probably exaggerates differences between layers. The slab's free faces can set its gap. The melt's height is fixed by an assumed volume for each oxide, which the added thickness mostly repeats.", "note": "This is one small glass. Its step scatters from glass to glass by 0.6 to 1.2 V, depending on the layer, so only the mean of many is a prediction. A state's shares are as our DFT code divides it among the atoms, and another division would give other shares.", "caution": "Some of these results are doubtful; see the notes after them.", "zero_of_the_shifts": "The blank only adds HfO₂ to HfO₂, which should shift nothing, yet its vacuum step lies 0.26 ± 0.05 V from that of the stack with no layer, for an unknown cause. So the zero of these shifts is unsure by about that much, and those from the blank were mostly more negative than the measured ones. This layer's mean shift is negative from the blank and positive from the stack with no layer, so the calculation doesn't show which way it moves a threshold.", "threshold_shift_of_all_cells_V": {"mean": -0.136, "standard_error": 0.077, "cells": 128, "mean_from_the_stack_with_no_layer": 0.129}, "r2SCAN": {"vacuum_step_hafnia_less_silica_eV": -1.255, "slab_gap_eV": 3.894, "highest_filled_state_shares": {"O": 0.93, "Si": 0.02, "Hf": 0.02, "Lu": 0.03, "Ho": 0.0}, "lowest_empty_state_shares": {"O": 0.39, "Si": 0.0, "Hf": 0.61, "Lu": 0.0, "Ho": 0.0}, "threshold_shift_V": 0.481, "largest_force_left_eV_per_angstrom": 0.077, "dopants": {"Ho": {"effective_coordination_number": 5.77, "oxygen_bond_angstrom": 2.279, "share_of_its_oxygens_on_Si": 0.36, "share_of_its_oxygens_on_Hf": 0.91}, "Lu": {"effective_coordination_number": 4.84, "oxygen_bond_angstrom": 2.188, "share_of_its_oxygens_on_Si": 0.48, "share_of_its_oxygens_on_Hf": 0.57}}, "Si_O_Si_bridges": 40, "oxygens_on_one_Si": 16, "O_O_bonds": 0}, "structure_from_the_learned_potentials": {"cell_angstrom": [10.5, 10.5, 29.0], "elements": "O O O O O O Si O O O O Si O Si O O O O O O Si Si O O O Si O O Si Si O O Si O O O Si Si O O O Si O Si O Si O O O O O Si Si Si O O Si Si O Si O Si O Si O O O Si O O O Si O O O Hf O O O Hf Hf Hf O O O Hf Hf O O O O O O O O O O O Hf O O Hf O Hf O Hf O O Hf Hf O O Hf O O Hf Hf Hf O O O O O Hf Hf Hf O O O O O O Hf O O O Hf Hf O O Hf Hf O O O Lu Lu Lu O O Ho Lu O Lu O O O Ho O O O O Lu O", "tags": "10001101011011010100010001101011110100110100101110011000110110110010001012112222121121221212222111111221211221212112211222212111121221121112221211111111111111111111", "positions_angstrom": [[7.143, 4.947, 14.65], [0.661, 9.747, 8.188], [6.392, 0.08, 5.923], [7.056, 6.276, 7.813], [8.914, 1.526, 11.959], [6.619, 4.454, 9.792], [3.548, 4.322, 8.435], [7.671, 1.402, 17.19], [1.014, 5.761, 5.565], [1.916, 9.288, 10.671], [5.819, 6.029, 11.828], [2.032, 4.522, 5.864], [2.229, 6.891, 11.556], [6.876, 9.656, 9.946], [0.21, 8.219, 6.07], [8.717, 2.117, 9.477], [8.786, 9.761, 6.913], [3.442, 5.355, 9.672], [6.623, 9.384, 8.337], [3.448, 2.837, 9.082], [7.683, 5.137, 8.744], [4.797, 9.186, 14.125], [4.848, 4.446, 7.465], [6.923, 8.059, 5.988], [3.56, 4.6, 5.212], [10.286, 6.264, 9.559], [5.464, 3.37, 12.039], [0.083, 6.417, 7.976], [1.505, 10.279, 9.475], [8.781, 2.547, 7.937], [6.707, 8.283, 10.817], [2.52, 4.352, 11.974], [9.055, 1.868, 13.524], [10.423, 1.207, 14.07], [0.452, 0.403, 5.81], [9.547, 5.813, 14.08], [10.4, 6.648, 6.366], [6.131, 1.59, 6.49], [0.84, 5.179, 10.124], [0.472, 6.894, 16.216], [1.228, 3.154, 5.415], [8.335, 4.802, 13.63], [7.602, 1.926, 7.05], [0.953, 1.858, 6.376], [10.459, 7.612, 10.448], [5.069, 4.354, 5.859], [8.755, 5.838, 9.736], [5.878, 0.267, 10.519], [7.895, 4.544, 12.1], [2.431, 1.623, 6.985], [10.278, 2.245, 7.43], [7.305, 1.904, 18.68], [9.283, 0.971, 10.461], [3.51, 1.493, 8.178], [5.62, 2.829, 5.538], [5.017, 1.381, 7.644], [6.334, 7.531, 12.207], [6.4, 4.565, 11.427], [8.871, 6.285, 5.88], [2.287, 5.422, 10.852], [0.411, 0.794, 10.229], [7.275, 6.494, 6.221], [7.459, 7.59, 13.373], [1.142, 8.084, 11.465], [2.263, 4.556, 7.476], [8.531, 4.134, 7.805], [8.454, 10.121, 10.165], [10.399, 9.663, 6.742], [6.222, 5.468, 5.466], [3.064, 0.186, 8.987], [0.669, 8.705, 12.873], [7.186, 9.444, 6.802], [7.828, 6.91, 16.53], [4.097, 10.114, 23.776], [0.664, 0.09, 20.24], [3.298, 4.586, 16.619], [9.333, 2.467, 21.774], [7.593, 7.674, 23.73], [7.599, 10.116, 23.778], [5.844, 3.715, 23.358], [4.254, 1.279, 17.906], [7.596, 1.056, 22.253], [0.383, 3.09, 19.55], [4.968, 8.18, 12.877], [4.094, 2.421, 23.725], [9.351, 9.924, 19.636], [4.099, 6.301, 22.252], [9.346, 10.437, 21.964], [9.995, 0.458, 18.049], [4.093, 4.864, 23.784], [7.673, 8.753, 19.844], [2.339, 2.461, 21.773], [0.599, 4.86, 23.788], [9.341, 7.715, 21.773], [5.848, 10.438, 21.961], [4.048, 8.45, 19.89], [9.718, 8.198, 18.616], [5.722, 2.358, 18.797], [2.49, 9.719, 19.838], [7.938, 3.304, 19.185], [5.913, 7.6, 18.46], [5.849, 8.966, 23.35], [5.842, 2.464, 21.77], [9.624, 0.623, 16.013], [7.594, 4.865, 23.788], [9.503, 4.428, 19.882], [2.251, 5.528, 18.119], [0.589, 2.418, 23.729], [9.343, 3.715, 23.363], [7.902, 7.138, 18.504], [5.848, 5.185, 21.968], [2.885, 2.829, 17.668], [7.596, 6.304, 22.258], [4.121, 0.479, 20.075], [2.091, 8.187, 18.364], [2.35, 8.963, 23.351], [0.6, 6.298, 22.256], [6.497, 0.19, 15.8], [4.887, 1.369, 16.083], [2.355, 7.71, 21.766], [7.589, 2.422, 23.731], [4.103, 7.671, 23.724], [9.347, 5.188, 21.976], [3.95, 6.848, 18.559], [4.096, 1.052, 22.251], [1.021, 1.935, 18.167], [5.068, 5.133, 17.761], [7.66, 0.792, 19.884], [2.42, 0.318, 18.126], [0.604, 7.669, 23.722], [7.659, 5.783, 20.031], [2.348, 5.183, 21.966], [9.347, 8.967, 23.356], [4.206, 5.784, 20.194], [9.554, 5.352, 18.029], [0.597, 10.11, 23.781], [0.627, 6.672, 18.334], [5.786, 9.388, 19.726], [9.244, 3.431, 13.955], [2.344, 10.435, 21.962], [0.595, 1.05, 22.255], [2.345, 3.714, 23.358], [0.345, 5.994, 20.191], [5.849, 7.713, 21.766], [0.0, 2.546, 16.596], [8.955, 7.738, 14.906], [2.088, 8.341, 16.113], [1.619, 10.495, 13.61], [5.676, 10.23, 17.927], [0.735, 9.939, 15.636], [5.818, 4.39, 19.755], [10.408, 4.636, 15.712], [7.965, 1.26, 14.567], [5.064, 1.297, 12.08], [3.667, 6.853, 16.419], [3.129, 1.462, 12.981], [4.491, 4.58, 15.044], [5.839, 6.3, 15.688], [5.579, 0.098, 13.794], [8.345, 9.593, 15.916], [5.64, 8.765, 15.459], [3.217, 9.298, 14.493], [3.314, 3.555, 13.599], [1.88, 4.202, 15.208]]}, "structure_after_r2SCAN": {"cell_angstrom": [10.5, 10.5, 29.0], "elements": "O O O O O O Si O O O O Si O Si O O O O O O Si Si O O O Si O O Si Si O O Si O O O Si Si O O O Si O Si O Si O O O O O Si Si Si O O Si Si O Si O Si O Si O O O Si O O O Si O O O Hf O O O Hf Hf Hf O O O Hf Hf O O O O O O O O O O O Hf O O Hf O Hf O Hf O O Hf Hf O O Hf O O Hf Hf Hf O O O O O Hf Hf Hf O O O O O O Hf O O O Hf Hf O O Hf Hf O O O Lu Lu Lu O O Ho Lu O Lu O O O Ho O O O O Lu O", "tags": "10001101011011010100010001101011110100110100101110011000110110110010001012112222121121221212222111111221211221212112211222212111121221121112221211111111111111111111", "positions_angstrom": [[7.81, 4.591, 14.526], [0.661, 9.747, 8.188], [6.392, 0.08, 5.923], [7.056, 6.276, 7.813], [8.972, 1.32, 11.862], [6.704, 4.317, 9.744], [3.548, 4.322, 8.435], [8.448, 1.059, 16.982], [1.014, 5.761, 5.565], [1.842, 9.382, 10.788], [6.262, 5.849, 11.792], [2.032, 4.522, 5.864], [2.341, 6.902, 11.435], [7.102, 9.521, 9.888], [0.21, 8.219, 6.07], [8.7, 2.106, 9.47], [8.786, 9.761, 6.913], [3.481, 5.386, 9.632], [6.623, 9.384, 8.337], [3.448, 2.837, 9.082], [7.683, 5.137, 8.744], [5.395, 8.935, 13.982], [4.848, 4.446, 7.465], [6.923, 8.059, 5.988], [3.56, 4.6, 5.212], [10.3, 6.231, 9.55], [5.766, 3.261, 12.016], [0.083, 6.417, 7.976], [1.52, 10.299, 9.461], [8.781, 2.547, 7.937], [7.118, 8.095, 10.662], [2.612, 4.324, 11.914], [9.516, 1.638, 13.335], [10.89, 0.881, 13.684], [0.452, 0.403, 5.81], [10.123, 5.567, 13.744], [10.4, 6.648, 6.366], [6.131, 1.59, 6.49], [0.862, 5.159, 10.126], [1.232, 6.665, 15.925], [1.228, 3.154, 5.415], [8.907, 4.524, 13.403], [7.602, 1.926, 7.05], [0.953, 1.858, 6.376], [10.495, 7.586, 10.435], [5.069, 4.354, 5.859], [8.761, 5.837, 9.736], [6.12, 0.071, 10.567], [8.289, 4.248, 11.926], [2.431, 1.623, 6.985], [10.278, 2.245, 7.43], [8.087, 1.597, 18.446], [9.373, 0.933, 10.337], [3.51, 1.493, 8.178], [5.62, 2.829, 5.538], [5.017, 1.381, 7.644], [6.834, 7.339, 12.064], [6.752, 4.38, 11.382], [8.871, 6.285, 5.88], [2.334, 5.4, 10.808], [0.496, 0.907, 10.12], [7.275, 6.494, 6.221], [7.999, 7.36, 13.178], [1.179, 8.014, 11.443], [2.263, 4.556, 7.476], [8.531, 4.134, 7.805], [8.67, 10.04, 9.951], [10.399, 9.663, 6.742], [6.222, 5.468, 5.466], [3.064, 0.186, 8.987], [0.791, 8.453, 12.946], [7.186, 9.444, 6.802], [8.612, 6.65, 16.225], [4.938, 9.73, 23.444], [1.49, -0.193, 19.906], [4.025, 4.358, 16.332], [10.174, 2.084, 21.443], [8.434, 7.29, 23.399], [8.44, 9.733, 23.447], [6.685, 3.331, 23.027], [5.019, 1.051, 17.646], [8.437, 0.673, 21.922], [1.213, 2.752, 19.192], [5.472, 7.971, 12.715], [4.936, 2.037, 23.394], [10.171, 9.609, 19.327], [4.94, 5.918, 21.921], [10.187, 10.054, 21.633], [10.765, 0.147, 17.747], [4.935, 4.481, 23.452], [8.487, 8.46, 19.504], [3.18, 2.077, 21.441], [1.44, 4.477, 23.456], [10.182, 7.331, 21.441], [6.689, 10.054, 21.629], [4.857, 8.155, 19.622], [10.542, 7.884, 18.329], [6.518, 2.083, 18.548], [3.301, 9.426, 19.515], [8.755, 2.99, 18.9], [6.714, 7.305, 18.172], [6.69, 8.582, 23.019], [6.683, 2.081, 21.438], [10.269, 0.4, 15.754], [8.435, 4.482, 23.456], [10.339, 4.078, 19.553], [3.071, 5.249, 17.899], [1.43, 2.035, 23.397], [10.184, 3.332, 23.031], [8.71, 6.849, 18.173], [6.689, 4.802, 21.637], [3.636, 2.545, 17.342], [8.437, 5.921, 21.926], [4.93, 0.182, 19.761], [2.852, 7.886, 18.144], [3.191, 8.579, 23.019], [1.441, 5.915, 21.924], [7.187, -0.137, 15.636], [5.677, 1.176, 15.854], [3.196, 7.326, 21.434], [8.43, 2.039, 23.399], [4.944, 7.288, 23.392], [10.188, 4.805, 21.644], [4.742, 6.576, 18.284], [4.937, 0.668, 21.919], [1.801, 1.615, 17.78], [5.867, 4.868, 17.417], [8.459, 0.477, 19.621], [3.228, -0.013, 17.773], [1.446, 7.286, 23.391], [8.496, 5.465, 19.692], [3.189, 4.799, 21.634], [10.188, 8.584, 23.024], [5.042, 5.452, 19.875], [10.388, 4.995, 17.683], [1.438, 9.726, 23.45], [1.423, 6.35, 18.024], [6.594, 9.077, 19.426], [9.877, 3.187, 13.655], [3.185, 10.051, 21.63], [1.436, 0.667, 21.924], [3.186, 3.331, 23.027], [1.159, 5.645, 19.866], [6.69, 7.33, 21.434], [0.704, 2.273, 16.277], [9.729, 7.568, 14.48], [2.788, 8.177, 15.923], [2.175, 10.291, 13.35], [6.431, 9.952, 17.647], [1.458, 9.82, 15.389], [6.669, 4.134, 19.38], [11.014, 4.422, 15.456], [8.522, 1.116, 14.478], [5.63, 1.15, 12.182], [4.376, 6.631, 16.183], [3.642, 1.336, 12.886], [5.101, 4.473, 14.697], [6.566, 6.068, 15.452], [6.248, -0.201, 13.678], [9.041, 9.325, 15.582], [6.224, 8.464, 15.296], [3.812, 9.135, 14.264], [3.794, 3.491, 13.306], [2.505, 4.001, 15.038]]}, "notes_on_the_results": {"known_limit": "Where our DFT code holds a lanthanide's 4f shell in the core, it uses pslibrary's PAW files with an added f projector. That projector was set by agreement with VASP, so a repeat in VASP isn't wholly independent. "}, "run_times": ["melt and quench of 2 cells with the learned potential PET-MAD, 64 runs (164 atoms): 2,231 to 6,120 s each on 4 vCPUs (AMD EPYC, Intel Xeon).", "r²SCAN relaxation in our DFT code, 128 runs (164 atoms): 119 to 1,340 s each on 16 vCPUs (AMD EPYC, Intel Xeon).", "HSE06 single point in our DFT code, 4 runs (164 atoms): 562 to 1,025 s each on 16 vCPUs (AMD EPYC, Intel Xeon)."]}